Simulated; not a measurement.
{"formula": "Mn3Cr3Nb2O16", "space_group": "P1", "property": "magnetic ordering temperature, exchange couplings and magnons", "method": {"name": "r²SCAN+U (U = 1.7 eV on Mn and 1 eV on Cr) fit to collinear orders' energies, with a classical Monte Carlo", "program": "The DFT code and UppASD 6.0.2", "known_error": "On oxides and fluorides with a U it was mostly too low, and came within a quarter of the measured ordering temperature for 7 of 9 in our first test but only 1 of 11 in a second, where it gave 0.1 to 2 times the measured one, and it was far too high for a ferromagnetic iodide."}, "notes": ["The couplings are from the energies of collinear orders, with the relaxed crystal held. 23 runs were made, in cells of up to 48 atoms. The k-meshes have 40 to 75 points.", "The Curie–Weiss temperature is much rougher than an ordering temperature, and can have the wrong sign where couplings compete.", "A coupling's neighbours are the number of such pairs that an atom of its first site has, on average.", "With a U the couplings and magnons may still be too strong. Classical spins order too low, which can hide that in the temperature.", "An element's sites are numbered as they come in the structure.", "The remaining notes are on the crystal's structure and ground state.", "In our tests on oxides, the gap in r²SCAN with a U missed measured ones by 0.5 eV on average, and was about as often too wide as too narrow.", "r²SCAN+U can choose the wrong magnetic order, or give one to a crystal that really has none."], "caution": "Some of these results are doubtful; see the notes after them.", "structure": {"cell": {"a": 5.791, "b": 5.774, "c": 9.173, "alpha": 89.83, "beta": 90.99, "gamma": 119.5}, "sites": [["Mn", "1a", 0, 0, 0], ["Mn", "1a", 0.0011, 0.4933, 0.9998], ["Mn", "1a", 0.1837, 0.8312, 0.4951], ["Cr", "1a", 0.4953, 0.4942, 0.9982], ["Cr", "1a", 0.676, 0.3255, 0.4956], ["Cr", "1a", 0.6833, 0.8435, 0.5092], ["Nb", "1a", 0.182, 0.3342, 0.2823], ["Nb", "1a", 0.4927, 0.9958, 0.7838], ["O", "1a", 0.0112, 0.4986, 0.3837], ["O", "1a", 0.1524, 0.3219, 0.8935], ["O", "1a", 0.1624, 0.8272, 0.8857], ["O", "1a", 0.303, 0.6197, 0.119], ["O", "1a", 0.304, 0.1741, 0.1194], ["O", "1a", 0.3566, 0.1348, 0.6156], ["O", "1a", 0.3592, 0.7032, 0.6197], ["O", "1a", 0.5039, 0.9817, 0.3926], ["O", "1a", 0.5085, 0.5012, 0.382], ["O", "1a", 0.6691, 0.3292, 0.8821], ["O", "1a", 0.6679, 0.8335, 0.8842], ["O", "1a", 0.7968, 0.1345, 0.6252], ["O", "1a", 0.8492, 0.6714, 0.5889], ["O", "1a", 0.8427, 0.6673, 0.0962], ["O", "1a", 0.8725, 0.183, 0.1153], ["O", "1a", 1.0132, 0.0032, 0.3867]], "relaxed_in": "r²SCAN+U (U = 1.7 eV on Mn and 1 eV on Cr)", "starting_structure": "a calculated one from the Materials Project"}, "values": {"curie_temperature_K": 49, "mean_field_temperature_K": 197, "curie_weiss_temperature_K": 171, "model_keeps_the_order": true, "magnon_bandwidth_meV": 84, "mean_spins_with_what_they_induce_μB": {"Mn1": 3.0, "Mn2": 3.0, "Mn3": 3.0, "Cr1": 3.0, "Cr2": 3.0, "Cr3": 2.0}, "chief_couplings": [{"pair": "Cr2–Cr3", "distance_Å": 2.81, "neighbours": 1, "J_meV": -6.7}, {"pair": "Cr2–Cr3", "distance_Å": 2.97, "neighbours": 1, "J_meV": 19.3}, {"pair": "Mn1–Mn2", "distance_Å": 2.85, "neighbours": 1, "J_meV": 12.2}, {"pair": "Mn1–Mn2", "distance_Å": 2.93, "neighbours": 1, "J_meV": 7.4}, {"pair": "Mn3–Cr3", "distance_Å": 2.86, "neighbours": 1, "J_meV": 15.7}, {"pair": "Mn3–Cr3", "distance_Å": 2.94, "neighbours": 1, "J_meV": 23.1}, {"pair": "Mn2–Cr1", "distance_Å": 2.86, "neighbours": 1, "J_meV": 14.7}, {"pair": "Mn2–Cr1", "distance_Å": 2.93, "neighbours": 1, "J_meV": 7.7}, {"pair": "Mn3–Cr2", "distance_Å": 2.87, "neighbours": 1, "J_meV": 14.8}, {"pair": "Mn3–Cr2", "distance_Å": 2.95, "neighbours": 1, "J_meV": 7.8}, {"pair": "Mn1–Cr1", "distance_Å": 2.88, "neighbours": 1, "J_meV": 16.5}, {"pair": "Mn1–Cr1", "distance_Å": 2.94, "neighbours": 1, "J_meV": 5.3}]}, "ground_state": {"method": "r²SCAN+U", "program": "dft", "energy_above_hull_meV_per_atom": 82, "magnetic_order": "ferromagnetic"}, "notes_on_the_results": {"notes": ["They are fitted to E = −Σ J e·e over pairs of unit vectors, so a positive J favours parallel spins. There are 16 couplings, out to 4.9 Å, which take in those of longer bonds. Of the couplings, 4 are too small to tell from none, and taken as none. The fit has no separate term for 2 bonds within that reach, the shortest at 4.86 Å, so their couplings are either missing or taken in by others. The fit misses the energies by 0.78 meV per spin, where those energies span 37 meV per spin. So large a misfit could hide weak couplings that matter, so the results are rough.", "All of one atom's couplings add up to: Mn1 +41.4, Mn2 +42.0, Mn3 +61.4, Cr1 +44.2, Cr2 +35.1, Cr3 +51.3 meV.", "In the model this order is stable against every small turn, so no spiral, canting or other order lies lower.", "In one direction its order has next to no stiffness, since its layers or chains are hardly coupled or since couplings cancel, and a lone layer or chain of such spins never quite orders. So the Monte Carlo's figure is only an estimate: the temperature at which the order spreads across the finite sample that was simulated, or across one of its layers. Whether and where the real crystal orders would depend on its anisotropy and on quantum fluctuations, which are left out.", "The magnons are from linear spin-wave theory without anisotropy, and some spins twist almost freely, at least in one direction, so no stiffness is given for the long waves.", "With the same couplings, quantum spins that all had one S would have mean-field and Curie–Weiss temperatures (S + 1)/S times as large as these classical ones. But the model's moments differ in size, and if the real spins do too, no such factor holds."]}, "run_times": {"this_property": ["r²SCAN+U single point, 23 runs (spin-polarised): from 26 s (24 atoms, 75 k-points) to 80 s (48 atoms, 45 k-points) on 16 vCPUs (AMD EPYC), summing to 20 min.", "UppASD, classical Heisenberg Monte Carlo temperature scan with the model's ground state and spin waves (6 spins and 12 couplings per cell, supercells of some thousands of spins): 41 s on 16 vCPUs (AMD EPYC).", "Together these used 5.5 vCPU-hours."]}}